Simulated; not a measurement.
{"property": "binding of a point defect to a dislocation", "host": "ZnTe", "host_structure": "zinc-blende", "dislocation": "30° Shockley partial", "burgers_vector": "1/6⟨112⟩, 2.50 Å long", "line": "⟨110⟩", "glide_plane": "{111}", "core": "Zn core", "form": "glide set, unreconstructed", "defect": "Ag in place of Zn", "series": ["Substitutes for Zn, and its vacancy, at the 30° Shockley partial (Zn core) in ZnTe, by defect", "Ag in place of Zn at the dislocations of ZnTe, by dislocation"], "definition": "The defect's energy in the perfect crystal less that at its best place found at the core, each over the same cell without it, so that a positive value means attraction. The defect is defined by the atoms added and removed, and may take any shape. The main value has the Fermi level at the middle of each method's own gap, and on each side the charge that HSE06 makes stable there, among those found. The cores' own bands keep their filling.", "cell": "A periodic cell of 576 atoms, 17.3 Å long along the line, has two straight dislocations of opposite sign, joined by a ribbon of intrinsic stacking fault. Each lies 21 Å from the nearest other, and the cell was strained to cancel its mean stress, except along the line. The two cores are chemically unlike, and can carry opposite charges, which shifts each one's electrostatic potential. One dislocation takes the defect.", "method": "Plane-wave PAW DFT in our DFT code, at 0 K, with no vibrations or spin–orbit coupling. Every run has a cutoff of 330 eV (the middle of its fade, and below the program's default for many elements), with our DFT code's larger frozen core for Te, and Gaussian smearing of 0.01 eV. r²SCAN relaxed the structures, at its own lattice. The values in HSE06 and a dielectric-dependent r²SCAN hybrid (12.7% exact exchange, which is 1/ε∞ in r²SCAN) are single points on those. Each supercell's energy follows our DFT code's search for lower electronic states, magnetic ones included. The reference is a perfect supercell of 576 atoms with the same length along the line. Forces are under 0.02 eV/Å, at the k-point (¼, ¼, ¼). Charged cells have Kumagai and Oba's correction, with r²SCAN's static permittivity (a mean of 10.5), and the two cells are aligned by the potential at the atoms farthest from the cores. A charge counts only where our own test finds its carriers bound to the defect, and not spread through the cell or along a core. A carrier that only a hybrid's own relaxation would trap is missed.", "search": "At the core the learned potential PET-MAD made 56 relaxations, from unlike sites and from random leaps. At each charge of the main search another learned potential relaxed 35 starts. DFT relaxed 17 structures: the lowest of those and some sites picked for their strain or bonding, and at other charges its own lowest and some with a bond opened. The perfect crystal was searched likewise, with 5 in DFT.", "known_errors": "This kind of calculation missed its small check against measurements. In Si, r²SCAN binds neutral O 44% and neutral B 90% more strongly than measured, and neutral Au 53% more weakly, though measurements average over sites. A weaker check of sites, mostly against images of nitride alloys, passed with 9 of 10: in eight cases in GaN, AlN and diamond (four from one experiment) r²SCAN puts the solute on the observed side of the core, as its size alone would, and in GaN it picks the dislocation that gathers more Al, but not the one that gathers more Mg. Binding energies in other hosts, and the charge levels, are unchecked. In 15 repeats, a cell with 1.8 times the atoms changed r²SCAN's binding by 0.025 eV (3%) on average, and by up to 0.08 eV (20%) for a charged dopant in GaAs. In 5, a longer line changed it by 0.016 eV (1%) on average. In 29 random cases, two searches from different seeds, one twice as wide and neither with exchanges of atoms, gave main values within 0.05 eV in 25. For a vacancy and an interstitial in SiC they differed by 0.6 and 0.7 eV (19 and 66%). In 6 cases the energy at some charge differed by over 0.1 eV, so the other charges and the levels are less sure. On 67 bindings in 14 semiconductors, r²SCAN in VASP differed by 0.024 eV (2%) on average, and at most by 0.18 eV (43%), for Cu in InP. That leaves out five in which VASP ended in another spin state, and those in which it gave no value. In 58 tests of r²SCAN, PBEsol and RPBE on small cells, these settings gave forces within 0.5% of those at 600 eV with the default cores.", "doubts": ["A charged defect's binding here includes the electrostatic potential of a charged line, which depends on the distance to the other core, and in a real crystal on its screening."], "charge": {"at_the_core": -1, "in_the_perfect_crystal": -1}, "binding_energy_eV": {"r²SCAN": 0.67, "HSE06": 0.72, "dielectric-dependent r²SCAN hybrid": 0.71}, "agreement": "All find attraction. They span 0.05 eV, or 7% of their mean size.", "by_charge": {"+1": {"r²SCAN at the core": "leaves holes in a band", "r²SCAN in the perfect crystal": "leaves holes in a band"}, "0": {"r²SCAN at the core": "leaves holes in a band", "r²SCAN in the perfect crystal": "4 Te at 2.73–2.75 Å, 1.0 μB"}, "−1": {"r²SCAN at the core": "3 Te at 2.66–2.68 Å, 0.0 μB", "r²SCAN in the perfect crystal": "4 Te at 2.74 Å, 0.0 μB", "binding_eV": {"r²SCAN": 0.67, "HSE06": 0.72}}, "−2": {"r²SCAN at the core": "3 Te at 2.66–2.68 Å, 1.0 μB, but not stable while the clean core is neutral, so the core itself may hold these carriers", "r²SCAN in the perfect crystal": "not calculated"}, "−3": {"r²SCAN at the core": "3 Te at 2.66–2.68 Å, 0.0 μB, but not stable while the clean core is neutral, so the core itself may hold these carriers", "r²SCAN in the perfect crystal": "not calculated"}}, "charge_levels": {"about": "Transitions between the charges that count, in eV above the perfect crystal's valence edge, so with no shallow, hydrogen-like ones. HSE06 has only the charges that r²SCAN makes stable, or nearly so, in or near its gap, at the core or in the crystal. The core's are given only within the window in which the clean core stays neutral, as judged by the clean array's bands and by opening or forming a bond to trap two carriers, with like trials of one.", "r²SCAN": {"crystal's_gap": 1.8, "in_the_perfect_crystal": {"0/−1": 0.11}, "window": [0.44, 1.04], "at_the_core": "none found", "binding_eV_with_the_Fermi_level_at_the_window's_ends": [0.67, 0.67]}, "HSE06": {"crystal's_gap": 2.24, "in_the_perfect_crystal": {"0/−1": 0.15}, "window": [0.5, 1.39], "at_the_core": "none found", "binding_eV_with_the_Fermi_level_at_the_window's_ends": [0.72, 0.72]}}, "by_place": {"about": "r²SCAN's binding at each unlike place that it relaxed, with the charge −1 there and in the perfect crystal.", "columns": ["x from the core's middle (Å)", "y", "the clean site's volume (% over the crystal's)", "nearest atoms", "binding (eV)"], "rows": [[0.0, 0.1, 14.9, "3 Te at 2.66–2.68 Å", 0.67], [3.3, -0.1, -1.1, "4 Te at 2.77–2.80 Å", 0.51], [-1.2, 3.5, -2.4, "4 Te at 2.71–2.75 Å", 0.26], [-10.7, -10.7, 0.0, "4 Te at 2.74 Å", 0.01, "between the dislocations"]]}, "structures_in_r²SCAN": {"about": "Of the main states. Atoms are given in Å from the guest, with z along the line, and at the core y normal to {111}. The crystal's nearest neighbours are 2.65 Å apart. A Löwdin charge depends on its basis, and suits only a comparison of the two places.", "clean_core": {"period_ang": 4.32, "in_8.65_ang_of_line": {"rings_of_3_4_5_or_7_atoms": {}, "atoms_without_their_four_usual_neighbours": {"Zn bonded to 3 Te": 2}}, "shortest_and_longest_bonds_ang": {"Zn–Te": [2.56, 2.72]}, "least_and_greatest_bond_angle_deg": [93, 125]}, "at_the_core": {"ang_from_the_core's_middle": 0.1, "side": "level with its middle", "clean_site's_Voronoi_volume_percent_over_the_crystal's": 14.9, "clean_site's_neighbours": {"Te": 3}, "electron's_potential_energy_at_the_clean_site_over_the_far_atoms'_eV": -0.73, "nearest_atoms": "3 Te at 2.66–2.68 Å", "ang_off_its_site": 0.05, "host_atoms_that_moved_over_0.3_bonds": 0, "Lowdin_charge_e": 0.46, "moment_added_to_the_cell_muB": 0.0, "charge_correction_eV": 0.07, "atoms": ["Ag 0.00 0.00 0.00", "Te 2.28 -1.20 -0.66", "Te -2.30 -1.18 0.63", "Te -0.01 2.67 0.05", "Zn 3.46 -0.22 1.51", "Zn -3.50 -0.22 -1.54", "Zn -1.30 3.46 -2.05", "Zn 2.46 3.43 -0.21", "Zn -0.04 0.04 4.25", "Zn -0.01 0.04 -4.26", "Zn -1.29 3.47 2.19", "Zn -2.00 -3.79 0.84", "Zn 1.98 -3.82 -0.90", "Te 2.17 -1.14 3.69", "Zn 3.52 -0.21 -2.73", "Zn -3.56 -0.22 2.69", "Te -2.22 -1.13 -3.72"]}, "in_the_perfect_crystal": {"nearest_atoms": "4 Te at 2.74 Å", "ang_off_its_site": 0.0, "host_atoms_that_moved_over_0.3_bonds": 0, "Lowdin_charge_e": 0.53, "moment_added_to_the_cell_muB": 0.0, "charge_correction_eV": 0.07, "atoms": ["Ag 0.00 0.00 0.00", "Te 1.30 -0.92 2.23", "Te 1.30 -0.92 -2.23", "Te -2.58 -0.92 0.00", "Te 0.00 2.74 0.00", "Zn 0.03 -0.02 4.32", "Zn 0.03 -0.02 -4.32", "Zn -3.76 -0.02 -2.14", "Zn -3.76 -0.02 2.14", "Zn -1.23 3.56 -2.14", "Zn -1.23 3.56 2.14", "Zn -2.53 -3.52 0.00", "Zn 2.48 3.55 0.00", "Zn 1.27 -3.52 -2.19", "Zn 1.27 -3.52 2.19", "Zn 3.74 -0.02 2.19", "Zn 3.74 -0.02 -2.19"]}}, "run_times": ["r²SCAN relaxation of the host alone in the dipole's cell, with a search for lower electronic states, in our DFT code (576 atoms): 57 s on one H100.", "a search of a defect's sites and shapes, with the learned potential PET-MAD, 2 runs (576 atoms): 168 to 234 s each on 16 vCPUs (AMD EPYC 9755).", "r²SCAN relaxation of the defect in the dipole's cell, with a search for lower electronic states, in our DFT code, 17 runs (576 atoms): 69 to 309 s each on one H100.", "relaxations with a learned potential, and not DFT, 8 runs (576 atoms): 3 to 11 s each on one shared H100.", "r²SCAN relaxation of the host after the guest has left, in the dipole's cell, with a search for lower electronic states, in our DFT code, 4 runs (576 atoms): 70 to 96 s each on one H100.", "HSE06 single point of the defect in the dipole's cell, with a search for lower electronic states, in our DFT code, 2 runs (576 atoms): 138 to 152 s each on one H100.", "HSE06 single point of the host alone in the dipole's cell, with a search for lower electronic states, in our DFT code (576 atoms): 124 s on one H100.", "r²SCAN relaxation of carriers that the clean core traps, in the dipole's cell, with a search for lower electronic states, in our DFT code, 6 runs (576 atoms): 71 to 359 s each on one H100.", "HSE06 single point of carriers that the clean core traps, in the dipole's cell, with a search for lower electronic states, in our DFT code, 3 runs (576 atoms): 129 to 148 s each on one H100.", "dielectric-dependent r²SCAN hybrid single point of the defect in the dipole's cell, with a search for lower electronic states, in our DFT code (576 atoms): 210 s on one H100.", "dielectric-dependent r²SCAN hybrid single point of the host alone in the dipole's cell, with a search for lower electronic states, in our DFT code (576 atoms): 190 s on one H100.", "r²SCAN relaxation of the host alone in the perfect supercell, with a search for lower electronic states, in our DFT code (576 atoms): 49 s on one H100.", "r²SCAN relaxation of the defect in the perfect supercell, with a search for lower electronic states, in our DFT code, 5 runs (576 atoms): 69 to 202 s each on one H100.", "HSE06 single point of the defect in the perfect supercell, with a search for lower electronic states, in our DFT code, 2 runs (576 atoms): 152 to 201 s each on one H100.", "HSE06 single point of the host alone in the perfect supercell, with a search for lower electronic states, in our DFT code (576 atoms): 127 s on one H100.", "dielectric-dependent r²SCAN hybrid single point of the defect in the perfect supercell, with a search for lower electronic states, in our DFT code (576 atoms): 187 s on one H100.", "dielectric-dependent r²SCAN hybrid single point of the host alone in the perfect supercell, with a search for lower electronic states, in our DFT code (576 atoms): 191 s on one H100."]}